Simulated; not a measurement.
{"formula": "Ca3C3Se", "space_group": "P1", "property": "lattice thermal conductivity", "of": {"temperature_K": 300}, "method": {"name": "the phonons' Boltzmann equation with three-phonon, four-phonon and isotope scattering, and wave-like tunnelling between branches, on forces from r²SCAN", "program": "The DFT code, phono3py 4.13 and FourPhonon 1.3, with our own scripts for the force constants", "known_error": "In our test of r²SCAN near 300 K on 44 crystals that are bonded in three dimensions, it lay typically 13% above single crystals' measured values and 50% above polycrystals', and one in ten was off by a factor of 2."}, "notes": ["The crystal is taken as perfectly ordered, and any mixing of its elements on one kind of site, as in a solid solution, would usually lower the conductivity, and greatly if their masses differ widely.", "The conductivity is a mean over directions, for the perfect lattice as it is at 0 K, whether or not that survives to this temperature.", "The force constants were fitted to the forces in 296 randomly displaced supercells, with Born charges found by perturbation theory with r²SCAN.", "The strongest bonds set the cubic forces' share, which says little of a loosely held atom.", "The carriers' medians are weighted by the heat that each mode carries, and that of the free path needn't be the product of the other two. These medians follow whichever modes still carry the heat, so more scattering can raise them.", "Branches are counted from the lowest at each wavevector.", "The phonons' mesh has 1,683 wavevectors, and a listed mode's share of the heat is that of all its equivalent wavevectors together. The modes nearest Γ also stand for the longer waves that the mesh misses, so their shares, and those of the lowest frequencies, depend on the mesh.", "Tunnelling between branches is in the conductivity, and is left out of the shares of the heat and of the medians.", "An element's sites are numbered in the order in which the structure lists them.", "Wavevectors q are in the reciprocal axes of the conventional cell."], "caution": "The crystal's structure or ground state is in some doubt; see the notes after the results.", "values": {"conductivity_W_per_m_K": 2.9, "conductivity_by_axis_W_per_m_K": {"a": 3.0, "b": 2.8, "c": 3.1}, "principal_conductivities_W_per_m_K": [2.5, 3.0, 3.1], "isotopically_pure_conductivity_W_per_m_K": 2.9, "conductivity_in_100_nm_grains_W_per_m_K": 2.3, "conductivity_by_axis_within_one_100_nm_grain_W_per_m_K": {"a": 2.6, "b": 2.2, "c": 2.3}, "frequency_below_which_heat_is_carried_in_100_nm_grains_cm-1": {"50%": 74, "90%": 206}, "percent_of_heat_by_the_lowest_three_branches_in_100_nm_grains": 73, "lattice_thermal_diffusivity_mm2_per_s": 1.6, "isochoric_heat_capacity_MJ_per_m3_K": 1.81, "heat_carriers": {"median_free_path_nm": 16, "median_speed_km_per_s": 3.7, "median_lifetime_ps": 4.0, "percent_of_heat_capacity_that_carries_half_the_heat": 1.0}, "frequency_below_which_heat_is_carried_cm-1": {"50%": 65, "90%": 178}, "percent_of_heat_by_frequency_cm-1": {"0 to 50": 36, "50 to 100": 39, "100 to 150": 11, "150 to 200": 6, "200 to 250": 3, "250 to 300": 2, "over 300": 4}, "percent_of_heat_by_branch": {"1": 22, "2": 32, "3": 24, "4": 4, "5": 2, "6": 3, "7 to 21": 13}, "modes_that_carry_the_most_heat": [{"branch": 2, "at": "q = (0, 0, 1/9)", "equivalent_wavevectors": 2, "frequency_cm-1": 26, "speed_km_per_s": 5.1, "lifetime_ps": 56, "percent_of_heat": 4.0}, {"branch": 3, "at": "q = (1/17, −1/11, 0)", "equivalent_wavevectors": 2, "frequency_cm-1": 37, "speed_km_per_s": 5.8, "lifetime_ps": 17, "percent_of_heat": 1.6}, {"branch": 3, "at": "q = (0, 0, 1/9)", "equivalent_wavevectors": 2, "frequency_cm-1": 35, "speed_km_per_s": 6.2, "lifetime_ps": 15, "percent_of_heat": 1.5}, {"branch": 2, "at": "q = (1/17, 0, −1/9)", "equivalent_wavevectors": 2, "frequency_cm-1": 26, "speed_km_per_s": 4.4, "lifetime_ps": 28, "percent_of_heat": 1.4}, {"branch": 3, "at": "q = (0, 1/11, −1/9)", "equivalent_wavevectors": 2, "frequency_cm-1": 49, "speed_km_per_s": 6.7, "lifetime_ps": 11, "percent_of_heat": 1.4}, {"branch": 3, "at": "q = (0, 1/11, 0)", "equivalent_wavevectors": 2, "frequency_cm-1": 39, "speed_km_per_s": 6.6, "lifetime_ps": 11, "percent_of_heat": 1.4}, {"branch": 3, "at": "q = (1/17, 0, 0)", "equivalent_wavevectors": 2, "frequency_cm-1": 31, "speed_km_per_s": 6.1, "lifetime_ps": 14, "percent_of_heat": 1.3}, {"branch": 2, "at": "q = (1/17, 0, 0)", "equivalent_wavevectors": 2, "frequency_cm-1": 21, "speed_km_per_s": 4.9, "lifetime_ps": 19, "percent_of_heat": 1.2}], "heat_capacity_weighted_anharmonic_linewidth_percent_of_frequency": 3.0, "cubic_forces_at_classical_thermal_displacements_percent_of_harmonic": 16, "four_phonon_percent_of_heat_carrying_phonons_scattering": 13, "tunnelling_percent_of_conductivity": 8}, "structure": {"cell": {"a": 3.883, "b": 5.517, "c": 6.851, "alpha": 101.23, "beta": 106.39, "gamma": 108.14}, "sites": [["Ca", "1a", 0, 0, 0], ["Ca", "1a", 0.0215, 0.3741, 0.6708], ["Ca", "1a", 0.5132, 0.6645, 0.3814], ["C", "1a", 0.2139, 0.8382, 0.6595], ["C", "1a", 0.2653, 0.0049, 0.5422], ["C", "1a", 0.3083, 0.1619, 0.42], ["Se", "1a", 0.7444, 0.4644, 0.0339]], "relaxed_in": "r²SCAN", "starting_structure": "a calculated one from the Open Quantum Materials Database"}, "ground_state": {"method": "r²SCAN", "program": "dft", "energy_above_hull_meV_per_atom": 104, "magnetic_order": "none"}, "notes_on_the_results": {"notes": ["The direction of the lowest principal value lies 28° from the normal to a and c.", "The conductivity would be 2% lower in the relaxation-time approximation.", "Our own correction for the longest sound waves, which phono3py's mesh samples poorly, gives 11% of the conductivity.", "The grains' walls are taken to scatter every phonon. The conductivity in grains includes 0.24 W/(m K) of tunnelling, which was calculated again with the walls' scattering added to the modes' widths. The values by axis within one grain include tunnelling.", "Tunnelling isn't calculated again for the mean value with one isotope of each element, but is held at 0.24 W/(m K).", "No value is given without four-phonon scattering, since it came out over three times as high or unphysical, as can happen where a mode has almost no three-phonon decay on the mesh.", "By the fitted force constants, the lowest optical mode at Γ is 98 cm⁻¹, moving the atoms mostly along a, with 92% of its kinetic energy on Ca (78% on Ca1); and the lowest mode of the waves that double the cell, at q = (0, 1/2, 0), is 28 cm⁻¹, moving the atoms mostly along a, with 46% of its kinetic energy on Se, 36% on Ca (17% on Ca2 and 16% on Ca3) and 19% on C (11% on C1). Under 40 cm⁻¹ the fit can be off by tens of cm⁻¹, and can hide a weak instability. A mode can be low because its atoms are heavy, so these shares needn't show which atom is held most loosely.", "A separate calculation of its harmonic spectrum, by frozen waves, found no imaginary mode at its own wavevectors.", "The remaining notes are on the crystal's structure and ground state.", "Another structure of this formula, one from OQMD in space group P-6m2, lies 10 meV per atom below the crystal.", "At its size, the gap in r²SCAN is typically 20 to 40% too narrow, by our tests, and can be under half the real one."]}, "run_times": {"this_property": ["Drawing of randomly displaced supercells: 2 s on 4 vCPUs (AMD EPYC).", "r²SCAN single point, 274 runs: from 6 s (21 atoms, 12 k-points) to 70 s (35 atoms, 12 k-points) on 4 vCPUs, summing to 95 min.", "r²SCAN single point, 26 runs: from 5 s (35 atoms, 15 k-points) to 22 s (35 atoms, 3×3×3 k-mesh) on 16 vCPUs, summing to 4.8 min.", "r²SCAN DFPT permittivity and Born charges with their ground state (7 atoms, 120 k-points, further k-points of its own for the field's response): 36 s on 16 vCPUs (Intel Xeon).", "phono3py and FourPhonon, phonon Boltzmann transport with three-phonon scattering and randomly sampled four-phonon processes, after a fit of force constants to given forces (7 atoms, 1,683 three-phonon q-points): 10 min on 16 vCPUs (AMD EPYC).", "Together these used 10 vCPU-hours."]}}